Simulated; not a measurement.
{"formula": "Tl2FeRhO6", "space_group": "R3", "property": "band gap", "method": {"name": "HSE06, without phonons or spin–orbit coupling", "program": "dft", "known_error": "In our tests on 44 magnetic insulators of 3d metals, HSE06 missed the measured gap, mostly an edge of absorption, by 0.7 eV on average, and was usually too wide."}, "notes": ["Whether the gap is direct is judged in the zone of the magnetic cell, which is twice as large as the crystal's primitive cell and folds its bands.", "Spin–orbit coupling, which is left out, may narrow or close this gap.", "In our tests on 202 insulators with thallium, it took 0.15 eV off the gap in the median, and up to 1.0.", "HSE06 can hold up moments and open a false gap in a compound that is really a metal, as many with one d electron or a mixed valence are.", "HSE06 with spin–orbit coupling isn't set up here for magnets.", "The remaining notes are on the crystal's structure and ground state.", "r²SCAN+U can choose the wrong magnetic order, or give one to a crystal that really has none."], "caution": "The crystal's structure or ground state is in some doubt; see the notes after the results.", "structure": {"cell": {"a": 5.485, "c": 13.512}, "sites": [["Tl", "3a", 0, 0, 0], ["Tl", "3a", 0, 0, 0.4935], ["Fe", "3a", 0, 0, 0.2331], ["Rh", "3a", 0, 0, 0.7282], ["O", "9b", 0.0652, 0.3439, 0.8058], ["O", "9b", 0.0656, 0.7212, 0.3062]], "relaxed_in": "r²SCAN+U (U = 2.5 eV on Fe)", "starting_structure": "a calculated one from the Alexandria database"}, "values": {"band_gap_eV": 0.94, "gap_type": "indirect", "least_direct_gap_eV": 1.25, "band_gap_with_spin_orbit_eV": null, "sizes_of_the_largest_moments_within_atomic_spheres_μB": {"Fe": 4.02}}, "ground_state": {"method": "r²SCAN+U", "program": "dft", "energy_above_hull_meV_per_atom": 62, "band_gap_eV": 0.0, "band_gap_with_spin_orbit_eV": 0.0, "magnetic_order": "antiferromagnetic"}, "notes_on_the_results": {"notes": ["The structure was relaxed as a metal's, since r²SCAN+U leaves it no gap.", "The remaining notes are on the crystal's structure and ground state.", "The crystal comes out as a metal with its U, which suits insulators: a U favours moments, and an order of charges or orbitals that would open a gap can be missed."]}, "run_times": {"this_property": ["HSE06 single point with band energies, 3 runs (20 atoms, 75 k-points, bands at 7 k-points, spin-polarised): 2.3 to 3.6 min each on 16 vCPUs (Intel Xeon), summing to 8.5 min.", "PBEsol+U single point, 2 runs (20 atoms, 12 k-points, spin-polarised): 8 to 9 s each on 4 vCPUs (Intel Xeon).", "PBEsol+U search for the lowest filling of the orbitals (20 atoms, 12 k-points, spin-polarised, light settings): 11 s on 4 vCPUs (Intel Xeon).", "Together these used 2.3 vCPU-hours."]}}